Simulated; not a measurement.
{"formula": "Zr8C2N", "space_group": "C2/m", "property": "surface energy and work function", "of": {"face": "(1 1 0)", "terminations": ["N, with Zr at 0.66 Å beneath it as cut", "Zr, with Zr at 0.43 Å and Zr at 1.27 Å beneath it as cut"]}, "method": {"name": "r²SCAN on a slab", "program": "dft", "known_error": "In our r²SCAN tests, work functions were 0.2 eV too low on average and up to 0.7 (37 faces of 16 crystals), and five elements' mean surface energies within 21% of measurement; compounds' are untested."}, "notes": ["The surface stress is rough: in our test on one face of a metal, it went from 0.8 to 1.9 N/m with the mesh and the thickness.", "The cut breaks 31.0 Zr–Zr (3.05 to 3.43 Å) and 9.3 Zr–N (2.25 to 2.27 Å) bonds per nm², for the two new faces together.", "The slab's two sides differ, so its energy and stress are their means, and any pair of numbers is in the order of the terminations.", "The slab is bare and stoichiometric. A learned potential (PET-OMat) chose its cut and starting positions, from which r²SCAN relaxed it, with its middle held. A reconstruction may have been missed, and no other thickness was tried."], "structure": {"cell": {"a": 10.449, "b": 7.726, "c": 4.971, "beta": 90.72}, "sites": [["Zr", "4i", 0.1755, 0, 0.7437], ["Zr", "4i", 0.3924, 0, 0.2483], ["Zr", "8j", 0.1025, 0.2082, 0.2404], ["C", "4i", 0.3887, 0, 0.7458], ["N", "2a", 0, 0, 0]], "relaxed_in": "r²SCAN", "starting_structure": "a calculated one from the Alexandria database", "slab": {"atoms": 22, "thickness_A": 12.4, "surface_cell": {"a": 4.97, "b": 6.5, "gamma": 89.4}}}, "values": {"mean_surface_energy_J_per_m2": 2.14, "work_function_eV": [3.46, 3.25], "mean_tensile_surface_stress_averaged_over_directions_N_per_m": 1.9, "outer_atoms_move_out_from_slab_middle_A": [{"N": -0.37}, {"Zr": -0.02}]}, "ground_state": {"method": "r²SCAN", "program": "dft", "energy_above_hull_meV_per_atom": 102, "magnetic_order": "none"}, "notes_on_the_results": {"notes": ["Another cut of this face gives 2.09 J/m²."]}, "run_times": {"this_property": ["The learned potential PET-OMat, first guess at the structure, which DFT may not use (11 atoms): 10 s on 4 vCPUs (AMD EPYC).", "The learned potential PET-OMat, screening and relaxations of candidate slabs, 3 runs (at most 112 atoms): from 49 s (1 face) to 4.8 min (12 faces) on 16 vCPUs (AMD EPYC), summing to 7.2 min.", "r²SCAN relaxation in a fixed cell, 4 runs (cell with vacuum): from 25 s (33 atoms, 36 k-points, 5 steps) to 1.9 min (44 atoms, 25 k-points, 14 steps) on 16 vCPUs, summing to 3.5 min.", "r²SCAN single point, 8 runs: from 27 s (22 atoms, 77 k-points, cell with vacuum) to 1.7 min (44 atoms, 49 k-points, cell with vacuum) on 16 vCPUs, summing to 7.0 min.", "Together these used 4.7 vCPU-hours.", "These runs were for 4 cuts of its faces together."]}}